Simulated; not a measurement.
{"formula": "HfFe4Zn", "space_group": "F-43m", "property": "plasma frequency and Fermi velocity", "method": {"name": "r²SCAN", "program": "The DFT code and BoltzTraP2 26.3.1", "known_error": "In our tests on 28 metals, its plasma frequencies missed the measured ones by 13% in the median and were mostly too high, most of all in the magnets Fe and FeSn, at 1.7 and 2.6 times the measured."}, "notes": ["BoltzTraP2 interpolated the bands from 104 irreducible k-points. The sums over the Fermi surface are at 300 K, without spin–orbit coupling. The plasma frequency is Drude's, unscreened. All electrons are taken to have one mean free path λ, which isn't calculated. Correlations that make electrons heavier are left out.", "These are the figures of the magnetic order that is given, and can change much with that order.", "The remaining notes are on the crystal's structure and ground state.", "r²SCAN puts the magnetic metals Cr, Fe and Co too low in energy beside many of their compounds, so one that has been made can seem unstable, most of all where that element is among its competing phases.", "r²SCAN can give a metal moments that are too large, or that the real one lacks, and can choose the wrong order."], "structure": {"cell": {"a": 6.882}, "sites": [["Hf", "4a", 0, 0, 0], ["Fe", "16e", 0.6255, 0.6255, 0.6255], ["Zn", "4c", 0.25, 0.25, 0.25]], "relaxed_in": "r²SCAN", "starting_structure": "a calculated one from the Alexandria database"}, "values": {"plasma_frequency_eV": 3.66, "rms_fermi_velocity_1e5_m_per_s": 2.18, "resistivity_times_mean_free_path_1e-16_ohm_m2": 11.1, "spin_polarisation_of_current_percent": 46}, "ground_state": {"method": "r²SCAN", "program": "dft", "energy_above_hull_meV_per_atom": 86, "magnetic_order": "ferrimagnetic"}, "notes_on_the_results": {"notes": ["The mean plasma frequency is 3.13 eV for the majority spin and 1.90 eV for the minority spin, which add in squares. In these sums the two spins have 0.24 and 1.22 states per eV and atom, with root-mean-square velocities of 4.63 and 1.24 × 10⁵ m/s. With one relaxation time, the current's spin polarisation is 46%, in favour of the majority spin."]}, "run_times": {"this_property": ["r²SCAN single point with band energies, 2 runs (6 atoms, 10×10×10 k-mesh, spin-polarised): 22 s (bands at 45 k-points) and 24 s (bands at 104 k-points) on 4 vCPUs (AMD EPYC).", "r²SCAN single point with band energies (6 atoms, 10×10×10 k-mesh, bands at 320 k-points, spin-polarised): 18 s on 16 vCPUs (AMD EPYC).", "BoltzTraP2, band interpolation and Boltzmann transport, 2 runs (6 atoms, 15 bands): 9 s (104 irreducible k-points) and 11 s (45 irreducible k-points) on 4 vCPUs (AMD EPYC).", "Together these used 9.2 vCPU-minutes."]}}